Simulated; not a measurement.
{"formula": "Sc6AuAl5", "space_group": "Cmmm", "property": "orbital make-up of the electronic states", "method": {"name": "r²SCAN, with Löwdin's projections of the states", "program": "our DFT code", "known_error": "In our tests on 61 crystals, our DFT code and VASP agreed within 0.05 eV on a centre and 1 point on a share nine times in ten, but another choice of orbitals often changes a share by 10 to 60% of itself, and typically moves a centre by 0.1 eV, or by 0.3 for an early metal's d and 0.7 for a metal's p."}, "notes": ["Our DFT code projects the states on free atoms' orbitals, made orthogonal by Löwdin's method, and our own script averages over energy, so counts and shares are approximate.", "A shell's centre is the mean energy of the middle 80% of its filled states, over all its element's atoms, and its marks are the means around their 10% and 90% points. Its count includes its share of the bonds, so a formally empty shell has one too.", "Energies are from the Fermi level, and states are counted down to −12 eV, or −17 for Sc 3d and Al 3p. A shell may have gaps between its marks, so its centre is a mean and needn't be a level. Weight in a distant band can pull a mark far out, and the centre too.", "Densities of states are of both spins, and are converged to about 5%, except beside narrow peaks and in dips. Those at the Fermi level are averaged over about 0.1 eV, so beside a steep edge they take in its tail.", "The rest of the states lies in shells that aren't named, such as most elements' outer s, or in no orbital, as between the atoms. Most metals' empty p shells aren't projected on, so their neighbours' counts and shares take in part of that weight.", "The d shell of Sc is wide enough to take in part of the neighbours' states, so its weight in the filled states and at the Fermi level can be too high.", "These states are calculated without spin–orbit coupling, which would split Au 5d."], "values": {"filled_shells": {"Sc 3d": {"electrons_per_atom": 1.9, "centre_eV": -1.96, "lower_mark_eV": -5.1, "upper_mark_eV": -0.3}, "Au 5d": {"electrons_per_atom": 9.6, "centre_eV": -5.16, "lower_mark_eV": -5.6, "upper_mark_eV": -4.1}, "Al 3p": {"electrons_per_atom": 2.5, "centre_eV": -2.67, "lower_mark_eV": -5.8, "upper_mark_eV": -0.9}}, "states_at_the_fermi_level_per_eV_per_atom": 0.52, "mean_states_per_eV_per_atom_in_ranges_from_the_fermi_level": {"−1.5 to 0 eV": 0.5, "−0.3 to 0 eV": 0.54, "0 to 0.3 eV": 0.68, "0 to 1.5 eV": 1.09}, "shares_at_the_fermi_level_percent": {"Sc 3d": 71, "Al 3p": 15, "Au 5d": 4, "the rest": 10}, "states_at_the_fermi_level_per_eV_per_atom_of_its_element": {"Sc 3d": 0.73, "Au 5d": 0.25, "Al 3p": 0.18}}, "structure": {"cell": {"a": 4.704, "b": 14.138, "c": 6.994}, "sites": [["Sc", "4k", 0, 0, 0.2486], ["Sc", "8n", 0, 0.3349, 0.2503], ["Au", "2b", 0.5, 0, 0], ["Al", "2c", 0.5, 0, 0.5], ["Al", "4i", 0, 0.1693, 0], ["Al", "4j", 0, 0.1681, 0.5]], "relaxed_in": "r²SCAN", "starting_structure": "a calculated one from the Alexandria database"}, "ground_state": {"method": "r²SCAN", "program": "our DFT code", "energy_above_hull_meV_per_atom": 41, "magnetic_order": "none"}, "notes_on_the_results": {"notes": ["Within 1.5 eV of the Fermi level the density of states, per eV and atom and averaged over about 0.1 eV, is highest (1.47) at +1.30 eV. Within 1.5 eV of the Fermi level it is lowest (0.45) at −0.50 eV."]}, "run_times": {"this_property": ["Our DFT code, r²SCAN single point with density of states (12 atoms, 320 k-points, 2,250-point k-mesh for the density of states): 33 s on 16 vCPUs (AMD EPYC)."]}}